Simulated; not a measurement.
{"formula": "CsLiMnCl4", "space_group": "P2_1/m", "property": "magnetic ordering temperature, exchange couplings and magnons", "method": {"name": "r²SCAN+U+rVV10 (U = 1.7 eV on Mn) fit to collinear orders' energies, with a classical Monte Carlo", "program": "The DFT code and UppASD 6.0.2", "known_error": "On oxides and fluorides with a U it was mostly too low, and came within a quarter of the measured ordering temperature for 7 of 9 in our first test but only 1 of 11 in a second, where it gave 0.1 to 2 times the measured one, and it was far too high for a ferromagnetic iodide."}, "notes": ["The couplings are from the energies of collinear orders, with the relaxed crystal held. 17 runs were made, in cells of up to 28 atoms. The k-meshes have 12 to 24 points.", "The magnons are from linear spin-wave theory without anisotropy.", "The Curie–Weiss temperature is much rougher than an ordering temperature, and can have the wrong sign where couplings compete.", "A coupling's neighbours are the number of such pairs that an atom of its first site has, on average.", "With the same couplings, quantum spins S would have mean-field and Curie–Weiss temperatures (S + 1)/S times as large as these classical ones.", "With a U the couplings and magnons may still be too strong. Classical spins order too low, which can hide that in the temperature.", "The remaining notes are on the crystal's structure and ground state.", "In our tests on five chlorides and bromides, the gap in r²SCAN with a U was up to 1.5 eV too narrow.", "r²SCAN+U+rVV10 can choose the wrong magnetic order, or give one to a crystal that really has none."], "values": {"neel_temperature_K": 6.7, "mean_field_temperature_K": 11, "curie_weiss_temperature_K": -12, "model_keeps_the_order": true, "magnon_bandwidth_meV": 1.1, "fastest_magnon_speed_km_per_s": 0.59, "slowest_magnon_speed_km_per_s": 0.4, "mean_spins_with_what_they_induce_μB": {"Mn": 5.0}, "chief_couplings": [{"pair": "Mn–Mn", "distance_Å": 5.2, "neighbours": 2, "spins": "opposed", "J_meV": -0.79}, {"pair": "Mn–Mn", "distance_Å": 5.52, "neighbours": 2, "spins": "opposed", "J_meV": -0.55}, {"pair": "Mn–Mn", "distance_Å": 6.15, "neighbours": 2, "spins": "parallel", "J_meV": -0.02}, {"pair": "Mn–Mn", "distance_Å": 7.15, "neighbours": 2, "spins": "opposed", "J_meV": -0.1}, {"pair": "Mn–Mn", "distance_Å": 7.15, "neighbours": 2, "spins": "parallel", "J_meV": -0.05}, {"pair": "Mn–Mn", "distance_Å": 9.15, "neighbours": 2, "spins": "opposed", "J_meV": -0.01}]}, "structure": {"cell": {"a": 6.149, "b": 7.149, "c": 9.023, "beta": 105.26}, "sites": [["Cs", "2e", 0.242, 0.25, 0.4156], ["Li", "2e", 0.1682, 0.25, 0.8282], ["Mn", "2e", 0.6709, 0.25, 0.8545], ["Cl", "2e", 0.8269, 0.25, 0.629], ["Cl", "2e", 1.0194, 0.25, 0.038], ["Cl", "4f", 0.402, 0.0038, 0.7868]], "relaxed_in": "r²SCAN+U+rVV10 (U = 1.7 eV on Mn)", "starting_structure": "a calculated one from the Alexandria database"}, "ground_state": {"method": "r²SCAN+U+rVV10", "program": "dft", "energy_above_hull_meV_per_atom": 94, "magnetic_order": "antiferromagnetic"}, "notes_on_the_results": {"notes": ["They are fitted to E = −Σ J e·e over pairs of unit vectors, so a positive J favours parallel spins. There are 7 couplings, out to 9.1 Å, which take in those of longer bonds. Of the couplings, 1 is too small to tell from none, and taken as none. The fit misses the energies by 0.00 meV per spin, where those energies span 2.9 meV per spin.", "All of one atom's couplings add up to: Mn +2.79 meV. In such a sum each counts as positive where it favours this order. In the model, parallel spins lie 2.9 meV per spin above this order, with the structure held.", "In the model this order is stable against every small turn, so no spiral, canting or other order lies lower."]}, "run_times": {"this_property": ["r²SCAN+U+rVV10 single point, 2 runs (14 atoms, 24 k-points, spin-polarised): 30 to 41 s each on 4 vCPUs (Intel Xeon).", "r²SCAN+U+rVV10 single point, 15 runs (28 atoms, 12 k-points, spin-polarised): 8 to 24 s each on 16 vCPUs (Intel Xeon), summing to 3.5 min.", "UppASD, classical Heisenberg Monte Carlo temperature scan with the model's ground state and spin waves (2 spins and 12 couplings per cell, supercells of some thousands of spins): 22 s on 16 vCPUs (AMD EPYC).", "Together these used 66 vCPU-minutes."]}}